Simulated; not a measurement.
{"formula": "Na6Be8O11", "space_group": "P-1", "property": "surface energy and band edges", "of": {"face": "(1 -1 0)", "termination": "O, with Na at 0.19 Å beneath it as cut"}, "method": {"name": "r²SCAN on a slab", "program": "dft"}, "notes": ["The cut breaks 17.3 Na–O (2.32 to 2.97 Å) and 6.9 Be–O (1.54 to 1.62 Å) bonds per nm², for the two new faces together.", "The slab is bare and stoichiometric. A learned potential (PET-OMat) chose its cut and starting positions, from which r²SCAN relaxed it.", "The remaining notes are on the crystal's structure and ground state.", "The gap in r²SCAN is typically 20 to 30% too narrow, by our tests."], "caution": "Some of these results are doubtful; see the notes after them.", "structure": {"cell": {"a": 5.204, "b": 6.379, "c": 8.228, "alpha": 103.01, "beta": 94.43, "gamma": 103.22}, "sites": [["Na", "2i", 0.0337, 0.2584, 0.5812], ["Na", "2i", 0.1949, 0.7701, 0.7822], ["Na", "2i", 0.2208, 0.3866, 1.0003], ["Be", "2i", 0.1658, 0.9751, 0.1524], ["Be", "2i", 0.4447, 0.429, 0.3638], ["Be", "2i", 0.4642, 0.735, 0.2549], ["Be", "2i", 0.4763, 0.1364, 0.4493], ["O", "1a", 0, 0, 0], ["O", "2i", 0.2136, 0.7462, 0.149], ["O", "2i", 0.2589, 0.1723, 0.3115], ["O", "2i", 0.3311, 0.6124, 0.4914], ["O", "2i", 0.3633, 0.0501, 0.613], ["O", "2i", 0.4273, 0.4762, 0.7814]], "relaxed_in": "r²SCAN", "starting_structure": "a measured one from the Crystallography Open Database", "slab": {"atoms": 75, "thickness_A": 13.3, "surface_cell": {"a": 7.25, "b": 8.23, "gamma": 104.7}}}, "values": {"surface_energy_J_per_m2": null, "ionisation_energy_eV": null, "electron_affinity_eV": null}, "ground_state": {"method": "r²SCAN", "program": "dft", "energy_above_hull_meV_per_atom": 4, "magnetic_order": "none"}, "notes_on_the_results": {"notes": ["More than 3.5 Å below the face, neighbouring atoms move 0.5 Å against each other as the slab relaxes, so it may no longer be a piece of this crystal. So its figures are unreliable, and none is given as a value."], "on_the_method": {"known_error": "None applies, since it gives no value."}}, "run_times": {"this_property": ["The learned potential PET-OMat, first guess at the structure, which DFT may not use (25 atoms): 15 s on 4 vCPUs (AMD EPYC).", "The learned potential PET-OMat, screening and relaxations of candidate slabs, 3 runs (at most 128 atoms): from 1.8 min (1 face) to 19 min (16 faces) on 16 vCPUs (AMD EPYC), summing to 24 min.", "r²SCAN relaxation in a fixed cell (75 atoms, 6 k-points, cell with vacuum, 5 steps): 28 s on 16 vCPUs (AMD EPYC).", "r²SCAN single point, 2 runs: 11 s (25 atoms, 72 k-points) and 43 s (75 atoms, 12 k-points, cell with vacuum) on 4 vCPUs (Intel Xeon 6975P-C).", "r²SCAN relaxation in a fixed cell, 4 runs (6 k-points, cell with vacuum): from 23 s (75 atoms, 6 steps) to 45 s (125 atoms, 6 steps) on 16 vCPUs (AMD EPYC), summing to 2.0 min.", "r²SCAN single point, 8 runs: from 5 s (25 atoms, 60 k-points) to 40 s (125 atoms, 12 k-points, cell with vacuum) on 16 vCPUs (AMD EPYC), summing to 2.5 min.", "r²SCAN single point with band energies, 2 runs (12 k-points, cell with vacuum): 53 s (100 atoms, bands at 20 k-points) and 90 s (125 atoms, bands at 17 k-points) on 16 vCPUs (AMD EPYC).", "r²SCAN single point with band energies, 2 runs (25 atoms, bands at 1 k-point): 11 s (24 k-points) and 13 s (30 k-points) on 4 vCPUs (AMD EPYC).", "HSE06 single point with band energies (25 atoms, 24 k-points, bands at 1 k-point): 13 s on 16 vCPUs (AMD EPYC).", "HSE06 single point, 2 runs (75 atoms, 4 k-points, cell with vacuum): 44 to 66 s each on 16 vCPUs (AMD EPYC).", "Together these used 9.0 vCPU-hours.", "These runs were for 3 cuts of its faces together."]}}